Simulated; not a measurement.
{"formula": "Ti2MnAl3", "space_group": "P6_3/mmc", "property": "magnetic moments under pressure", "method": {"name": "r²SCAN, from cells of slightly less and more volume with the shape and atoms relaxed, at 0 K", "program": "dft", "known_error": "In our tests of r²SCAN on three strongly magnetic metals, the net moment's fall with pressure was within 12% of the measured one in two of them, but three times too small in YFe₂, and in 29 crystals whose d ln m/d ln V was 1 or more, another meta-GGA found no magnetic order in half, and typically differed by a factor of two in the rest."}, "notes": ["The remaining notes are on the crystal's structure and ground state.", "r²SCAN can give a metal moments that are too large, or that the real one lacks, and can choose the wrong order."], "caution": "The crystal's structure or ground state is in some doubt; see the notes after the results.", "values": {"log_moment_slope_with_log_volume": 1.31, "hydrostatic_bulk_modulus_GPa": 114}, "structure": {"cell": {"a": 5.125, "c": 8.225}, "sites": [["Ti", "4f", "1/3", "2/3", 0.0576], ["Mn", "2a", 0, 0, 0], ["Al", "6h", 0.8311, 0.6622, 0.25]], "relaxed_in": "r²SCAN", "starting_structure": "a calculated one from the Alexandria database"}, "ground_state": {"method": "r²SCAN", "program": "dft", "energy_above_hull_meV_per_atom": 29, "magnetic_order": "antiferromagnetic"}, "notes_on_the_results": {"notes": ["With 2% less and more volume (steps of 0.02 in ln V), and the shape and atoms relaxed, in the same magnetic order, the pressure changes by +2.38 and −2.18 GPa, which is a bulk modulus of 114 GPa. Each 1% of volume changes a by 0.34% and c by 0.33%.", "The integral of the spin density's size, which is 0.84 μB per atom, changes by −2.61% when squeezed and by +2.63% when stretched, so d ln m/d ln V is 1.31.", "The remaining notes are on the crystal's structure and ground state.", "In its magnetic order, a distortion shifts atoms by up to 0.05 Å, which is averaged out in the structure that is given."]}, "run_times": {"this_property": ["r²SCAN relaxation in a fixed cell, 6 runs (24 atoms, 224 k-points, spin-polarised): from 40 s (2 steps) to 1.7 min (3 steps) on 16 vCPUs (Intel Xeon), summing to 6.8 min."]}}